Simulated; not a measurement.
{"formula": "YAgAu4Al2", "space_group": "R-3m", "property": "Mössbauer parameters", "of": {"nucleus": "197Au"}, "method": {"name": "r²SCAN", "program": "dft", "known_error": "Those of linear gold(I) were 11 to 38% too small, and those of square-planar gold(III) up to 1.9 mm/s off, most of all where the measured one is near zero."}, "notes": ["Spin–orbit coupling is left out, which can move the gradients at and beside Au. In our tests it moved some heavy elements' by next to nothing, and Bi's in Bi₂Se₃ by over half.", "The line was fitted to shifts from −1.47 to +2.45 mm/s, so one outside that range may be further off."], "caution": "Some of these results are doubtful; see the notes after them.", "structure": {"cell": {"a": 4.385, "c": 27.271}, "sites": [["Y", "3a", 0, 0, 0], ["Ag", "3b", 0, 0, 0.5], ["Au", "6c", 0, 0, 0.1212], ["Au", "6c", 0, 0, 0.3945], ["Al", "6c", 0, 0, 0.2403]], "relaxed_in": "r²SCAN", "starting_structure": "a calculated one from the Alexandria database"}, "values": {"sites": {"Au1": {"isomer_shift_mm_per_s": null, "quadrupole_splitting_mm_per_s": 0.66, "Vzz_1e21_V_per_m2": 6.2, "asymmetry": 0, "Vzz_axis": "along c"}, "Au2": {"isomer_shift_mm_per_s": null, "quadrupole_splitting_mm_per_s": -0.01}}}, "ground_state": {"method": "r²SCAN", "program": "dft", "energy_above_hull_meV_per_atom": 95, "magnetic_order": "none"}, "notes_on_the_results": {"notes": ["The parameters are for atoms at rest. Velocities are for the γ ray of 77.3 keV. The splitting has the sign of eQVzz, for the ground level's tabulated quadrupole moment Q of +547 mb (Stone, IAEA, INDC(NDS)-0833, 2021). A site's number counts its element's sites in the structure's order.", "At Au1 the isomer shift comes out as +3.00 mm/s.", "At Au2 the isomer shift comes out as +5.55 mm/s.", "At Au2, a coarser mesh of k-points changes the quadrupole splitting by 0.01 mm/s.", "So its gradient, in 10²¹ V/m², isn't given as a value: Vzz = −0.141 along c (towards a neighbouring Ag) and η = 0.", "By Löwdin's projections in the DFT code, Au1's d orbitals hold 9.67 electrons, and dxy + dx²−y² − (dxz + dyz)/2 − dz² is −0.04, with z along the axis of Vzz; Au2's d orbitals hold 9.62 electrons, and dxy + dx²−y² − (dxz + dyz)/2 − dz² is −0.05, with z along the axis of Vzz. These counts move charge from anions to cations, so they compare only between sites with like neighbours, and to about 0.03 electron. A positive imbalance makes Vzz more positive, but uneven p orbitals, which aren't counted, often outweigh it.", "The isomer shift is against a source in Pt, from the density at the nucleus by a straight line that is fitted to the measured shifts of 12 sites. It misses those by nearly a fifth of their range, so the shift isn't given as a value."]}, "run_times": {"this_property": ["r²SCAN single point with electric field gradients (8 atoms, 2,700 k-points): 96 s on 4 vCPUs (Intel Xeon).", "r²SCAN single point with electric field gradients on a coarser k-mesh as a check (8 atoms, 1,350 k-points): 60 s on 4 vCPUs (Intel Xeon).", "r²SCAN single point (8 atoms, 722 k-points): 29 s on 4 vCPUs (Intel Xeon).", "Together these used 12 vCPU-minutes."]}}